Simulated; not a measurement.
{"material": "Ba2BiSb2", "space_group": "Immm (71)", "method": "Plane-wave PAW DFT in our DFT code, on a perfect, fully ordered crystal, which may really be disordered, or stable only at another pressure or temperature. The main method, r²SCAN, relaxed it at 0 K within its space group, and searched its primitive cell for a lower electronic or magnetic state. Its Fermi surface is in r²SCAN, PBEsol, LAK (the meta-GGA of Lebeda, Aschebrock and Kümmel), HSE06 and r²SCAN with spin–orbit coupling, all from that structure and any moments, with no further search. Spin–orbit coupling is left out unless it's named. The interpolated bands were cut into sheets at a row of energies, for a thermal mean at 295 K, and Chambers's formula was summed over the electrons' semiclassical orbits on them, without magnetic breakdown. Except in any section on phonons, the scattering isn't calculated. Every state is assumed to have either the same mean free path λ or the same relaxation time, whose size then cancels from the weak-field Hall coefficient. The Hall tensors for assumed scattering in r²SCAN, PBEsol, LAK, HSE06 and r²SCAN with spin–orbit coupling, at 295 and 0 K, and any bands' parts of them, come instead from further runs, in which our own code summed the weak-field limit of Chambers's formula over the sheets' triangles, with no orbits. Those sheets were cut at the usual accuracy.", "definitions": "The Hall tensor R is that of E = (R B) × J, and is negative for electrons. Its mean is a third of its trace. The Hall density is 1/|eR|, from that mean, and counts the carriers only for a single round pocket. ρλ is the resistivity times an equal path, and its mean is that of the mean conductivity. The Hall mobility is the size of the mean R over the mean resistivity, so in an anisotropic metal it mixes directions. It's left out where the anisotropy is extreme, or puts it above the mobility for every choice of axes. The ballistic conductance is per area of the named plane. x lies along a, y in the plane of a and b, and z at right angles to both.", "tests": "Our tests, as shares of a Hall tensor's largest component (or of 0.5e-10 m³/C, if that is more), for assumed scattering: in the main method, finer meshes and sheets moved about 4,000 metals' tensors at 0 K by a median 0.3%, about one in 100 by over 10%, and the worst by 56%. Our own sum over the triangles stands in for the orbits where the usual sheets failed, where ρλ differs over tenfold between directions, or where the tensors at 0 and 295 K lie very far apart. In PBEsol, VASP with BoltzTraP2 repeated 131 cells of up to 8 atoms within a median 2.5% for equal paths and 5% for equal times, though a tenth were over about 20% off, and the worst 73%. The finer settings moved the mean transverse magnetoresistance at 100 T nm by a median 0.3% of itself and up to 20%, where it's over 0.001%. HSE06's k-mesh is twice as coarse as the others', and neither it nor the phonons' meshes were tested.", "lab_check": "Our Hall coefficients missed their lab check, which was fixed beforehand for equal paths. In 15 nonmagnetic compounds at room temperature, two of them silicides and none an aluminide, the main method's differed from the measured ones by a median 59%, with one sign wrong, and 5 of 14 elements' signs were wrong too. For equal times the compounds' differed by 57%, with no sign wrong. With the phonons' own scattering they differed by 39%, with no sign wrong, in the 14 that gave a value. Most of the measurements are of films or were read off figures, and three doubtful ones were left out. Other studies of three of our worst misses, which we looked for only afterwards, differ from those used by up to tenfold and lie nearer to ours, so these figures may overstate our errors up to twofold.", "doubts": ["Dispersion may matter to its structure, and was left out, so any weakly bound layers or chains may lie too far apart.", "Some of these results are doubtful; see the notes after them."], "with_the_phonons'_scattering": "Its phonons weren't calculated, so its stability is unchecked too.", "Hall_coefficient_at_295_K_for_assumed_scattering_1e-10_m3_C": {"r²SCAN": {"equal_mean_free_paths": {"field along a": 2.22, "field along b": 30.2, "field along c": 8.92, "mean": 13.8}, "equal_relaxation_times": {"field along a": -3.6, "field along b": 13.7, "field along c": 7.05, "mean": 5.72}}, "PBEsol": {"equal_mean_free_paths": {"field along a": 1.33, "field along b": 23.0, "field along c": 8.46, "mean": 10.9}, "equal_relaxation_times": {"field along a": -2.54, "field along b": 13.4, "field along c": 7.27, "mean": 6.05}}, "LAK": {"equal_mean_free_paths": {"field along a": 1.11, "field along b": 27.5, "field along c": 8.86, "mean": 12.5}, "equal_relaxation_times": {"field along a": -3.43, "field along b": 13.0, "field along c": 7.17, "mean": 5.6}}, "HSE06": {"equal_mean_free_paths": {"field along a": -7.43, "field along b": 7.79, "field along c": 8.15, "mean": 2.84}, "equal_relaxation_times": {"field along a": -7.57, "field along b": -1.14, "field along c": 6.47, "mean": -0.746}}, "r²SCAN with spin–orbit coupling": {"equal_mean_free_paths": {"field along a": -17.8, "field along b": -9.6, "field along c": 7.64, "mean": -6.58}, "equal_relaxation_times": {"field along a": -8.01, "field along b": -13.9, "field along c": 7.45, "mean": -4.83}}}, "its_mean_for_equal_paths": {"sign": "The methods disagree on its sign.", "range_across_methods_1e-10_m3_C": 20.4, "as_percent_of_their_mean_size": 220.0, "equal_times_give_the_opposite_sign_in": ["HSE06"]}, "from_that_mean": {"r²SCAN": {"sign": "as of holes", "Hall_density_1e22_per_cm3": 0.453, "Hall_density_per_atom": 0.169, "Hall_mobility_for_each_nm_of_path_cm2_V_s": 5.02}, "PBEsol": {"sign": "as of holes", "Hall_density_1e22_per_cm3": 0.57, "Hall_density_per_atom": 0.213, "Hall_mobility_for_each_nm_of_path_cm2_V_s": 4.02}, "LAK": {"sign": "as of holes", "Hall_density_1e22_per_cm3": 0.5, "Hall_density_per_atom": 0.187, "Hall_mobility_for_each_nm_of_path_cm2_V_s": 4.57}, "r²SCAN with spin–orbit coupling": {"sign": "as of electrons", "Hall_density_1e22_per_cm3": 0.949, "Hall_density_per_atom": 0.354, "Hall_mobility_for_each_nm_of_path_cm2_V_s": 2.12}}, "by_band_in_r²SCAN_for_equal_paths": {"about": "The bands near the Fermi level, upwards in energy, but for those with next to no part. Two that a screw axis sticks together on a face of the zone count as one.", "bands": [{"percent_of_the_conductivity": 2.3, "part_of_the_mean_Hall_coefficient_1e-10_m3_C": 10.9}, {"percent_of_the_conductivity": 97.7, "part_of_the_mean_Hall_coefficient_1e-10_m3_C": 2.96}, {"percent_of_the_conductivity": 0.1, "part_of_the_mean_Hall_coefficient_1e-10_m3_C": -0.101}]}, "magnetoresistance": {"about": "The rise of the resistivity in a field, in % and to no finer than 0.001, for equal paths. It depends only on the field times the path. A mean is over fields and currents along x, y and z. These values have no lab check.", "transverse_mean": {"r²SCAN": {"100 T nm": 2.2, "1000 T nm": 49.0}, "PBEsol": {"100 T nm": 2.3, "1000 T nm": 44.0}, "LAK": {"100 T nm": 2.3, "1000 T nm": 50.0}, "HSE06": {"100 T nm": 2.4, "1000 T nm": 58.0}, "r²SCAN with spin–orbit coupling": {"100 T nm": 0.72, "1000 T nm": 23.0}}, "longitudinal_mean": {"r²SCAN": {"100 T nm": 1.2, "1000 T nm": 28.0}, "PBEsol": {"100 T nm": 1.3, "1000 T nm": 21.0}, "LAK": {"100 T nm": 1.3, "1000 T nm": 28.0}, "HSE06": {"100 T nm": 1.4, "1000 T nm": 46.0}, "r²SCAN with spin–orbit coupling": {"100 T nm": 0.44, "1000 T nm": 11.0}}, "in_r²SCAN_at_100_T_nm": {"field along x": {"current along x": 0.67, "current along y": 0.33, "current along z": 4.8}, "field along y": {"current along x": 0.75, "current along y": 0.18, "current along z": 4.9}, "field along z": {"current along x": 1.6, "current along y": 0.64, "current along z": 2.8}}}, "Fermi_surface": {"r²SCAN": {"rho_lambda_1e-16_ohm_m2": {"along a": 35.9, "along b": 12.9, "along c": 258.0, "mean": 27.5}, "mean_speed_1e5_m_s": 7.6, "ballistic_conductance_1e15_S_m2": {"(001)": 0.0584, "(100)": 0.211, "(010)": 0.438, "(110)": 0.307, "(101)": 0.194, "(011)": 0.353, "(111)": 0.286}}, "PBEsol": {"rho_lambda_1e-16_ohm_m2": {"along a": 36.2, "along b": 13.0, "along c": 176.0, "mean": 27.2}, "mean_speed_1e5_m_s": 7.19, "ballistic_conductance_1e15_S_m2": {"(001)": 0.0743, "(100)": 0.211, "(010)": 0.437, "(110)": 0.305, "(101)": 0.197, "(011)": 0.354, "(111)": 0.286}}, "LAK": {"rho_lambda_1e-16_ohm_m2": {"along a": 36.2, "along b": 12.8, "along c": 249.0, "mean": 27.3}, "mean_speed_1e5_m_s": 7.69, "ballistic_conductance_1e15_S_m2": {"(001)": 0.0597, "(100)": 0.212, "(010)": 0.442, "(110)": 0.306, "(101)": 0.195, "(011)": 0.356, "(111)": 0.286}}, "HSE06": {"rho_lambda_1e-16_ohm_m2": {"along a": 35.2, "along b": 13.0, "along c": 385.0, "mean": 27.9}, "mean_speed_1e5_m_s": 8.25, "ballistic_conductance_1e15_S_m2": {"(001)": 0.051, "(100)": 0.211, "(010)": 0.433, "(110)": 0.307, "(101)": 0.193, "(011)": 0.346, "(111)": 0.286}}, "r²SCAN with spin–orbit coupling": {"rho_lambda_1e-16_ohm_m2": {"along a": 41.5, "along b": 14.5, "along c": 259.0, "mean": 31.0}, "mean_speed_1e5_m_s": 7.39, "ballistic_conductance_1e15_S_m2": {"(001)": 0.055, "(100)": 0.178, "(010)": 0.387, "(110)": 0.273, "(101)": 0.165, "(011)": 0.313, "(111)": 0.255}}}, "at_0_K": {"Hall_coefficient_1e-10_m3_C": {"r²SCAN": {"equal_mean_free_paths": {"field along a": 6.49, "field along b": 37.9, "field along c": 10.5, "mean": 18.3}, "equal_relaxation_times": {"field along a": -3.02, "field along b": 16.7, "field along c": 7.19, "mean": 6.94}}}, "largest_change_of_a_component_with_finer_meshes_and_sheets_in_r²SCAN": {"equal_mean_free_paths": {"1e-10_m3_C": 0.011, "percent_of_the_largest_component": 0.0}, "equal_relaxation_times": {"1e-10_m3_C": 0.016, "percent_of_the_largest_component": 0.1}}}, "copper_calculated_likewise": {"Hall_coefficient_at_295_K_1e-10_m3_C": {"with_the_phonons'_scattering": {"r²SCAN": -0.399, "PBEsol": -0.389, "RPBE": -0.477}, "equal_mean_free_paths": {"r²SCAN": -0.357, "PBEsol": -0.358, "LAK": -0.35, "HSE06": -0.375}, "equal_relaxation_times": {"r²SCAN": -0.452, "PBEsol": -0.453, "LAK": -0.444, "HSE06": -0.472}}, "transverse_magnetoresistance_at_100_T_nm_percent": {"r²SCAN": 0.027, "PBEsol": 0.027, "LAK": 0.027, "HSE06": 0.028}}, "structure_in_r²SCAN": {"conventional_cell": {"lengths_A": [4.8024, 7.6739, 10.1268], "angles_deg": [90.0, 90.0, 90.0]}, "primitive_vectors_A": [[-2.4012, 3.837, 5.0634], [2.4012, -3.837, 5.0634], [2.4012, 3.837, -5.0634]], "fractional_sites": [["Ba", 0.2795, 0.2795, 0.0], ["Ba", 0.7205, 0.7205, 0.0], ["Bi", 0.0, 0.5, 0.5], ["Sb", 0.2985, 0.0, 0.2985], ["Sb", 0.7015, 0.0, 0.7015]]}, "notes_on_the_results": {"doubts": ["For a field along at least one axis, the Hall coefficient's sign depends on the scattering.", "In r²SCAN its ρλ differs 20-fold between directions, so a polycrystal's Hall coefficient can lie far from this mean.", "In HSE06 it conducts so poorly in some direction that the Hall components with the current or the Hall voltage along it, and so their mean, may be numerically unsure."]}, "run_times": ["r²SCAN relaxation of the crystal, with a search for lower electronic states, in our DFT code (5 atoms): 487 s on 32 vCPUs (Intel Xeon).", "r²SCAN Fermi sheets at 295 K, with their orbits in a magnetic field, in our DFT code (5 atoms): 134 s on 16 vCPUs (AMD EPYC).", "r²SCAN Fermi sheets at 0 K, with their orbits in a magnetic field, in our DFT code, 2 runs (5 atoms): 25 to 135 s each on 16 vCPUs (AMD EPYC, Intel Xeon).", "PBEsol Fermi sheets at 295 K, with their orbits in a magnetic field, in our DFT code (5 atoms): 168 s on 16 vCPUs (Intel Xeon).", "LAK Fermi sheets at 295 K, with their orbits in a magnetic field, in our DFT code (5 atoms): 174 s on 16 vCPUs (Intel Xeon).", "HSE06 Fermi sheets at 295 K, with their orbits in a magnetic field, in our DFT code (5 atoms): 146 s on 16 vCPUs (Intel Xeon).", "r²SCAN with spin–orbit coupling Fermi sheets at 295 K, with their orbits in a magnetic field, in our DFT code (5 atoms): 264 s on 16 vCPUs (Intel Xeon).", "r²SCAN Fermi sheets at 295 K, for the sum over their triangles, in our DFT code (5 atoms): 95 s on 16 vCPUs (AMD EPYC).", "PBEsol Fermi sheets at 295 K, for the sum over their triangles, in our DFT code (5 atoms): 81 s on 16 vCPUs (AMD EPYC).", "LAK Fermi sheets at 295 K, for the sum over their triangles, in our DFT code (5 atoms): 118 s on 16 vCPUs (AMD EPYC).", "HSE06 Fermi sheets at 295 K, for the sum over their triangles, in our DFT code (5 atoms): 552 s on 16 vCPUs (Intel Xeon).", "r²SCAN with spin–orbit coupling Fermi sheets at 295 K, for the sum over their triangles, in our DFT code (5 atoms): 423 s on 16 vCPUs (AMD EPYC).", "r²SCAN Fermi sheets at 0 K, for the sum over their triangles, in our DFT code (5 atoms): 114 s on 16 vCPUs (Intel Xeon)."]}